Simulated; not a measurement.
{"formula": "BaMg3Si2", "space_group": "C2/m", "property": "Bader charges", "method": {"name": "r²SCAN, with Bader's analysis of the density", "program": "our DFT code", "known_error": "In our tests on over 100 crystals, our DFT code's and VASP's mean charges of an element differed by 0.01 e in the median, and by about 0.3 e at most, in perchlorates, where our DFT code's match a calculation with all the electrons."}, "notes": ["Sites are numbered by element in the order of the structure's list, and are given only where an element's atoms differ by 0.05 e or more.", "A Bader charge is not an oxidation state: in a salt it's usually smaller, and in an alloy it also counts how the atoms share the space.", "Our own script averages the atoms' charges, and gives any maximum of the density on a bond between two like atoms of a non-metal or metalloid to those atoms.", "Electrons between the atoms, as in an electride, count as an atom's unless the density has a maximum there."], "values": {"mean_charges_e": {"Ba": 1.2, "Mg": 1.44, "Si": -2.75}, "charges_of_unlike_sites_e": {"Mg1": 1.32, "Mg2": 1.38, "Mg3": 1.49, "Mg4": 1.44, "Mg5": 1.49, "Si1": -2.84, "Si2": -2.88, "Si3": -2.54}, "mean_basin_volumes_Å3": {"Ba": 28.3, "Mg": 8.3, "Si": 45.7}}, "structure": {"cell": {"a": 18.147, "b": 4.445, "c": 11.063, "beta": 103.5}, "sites": [["Ba", "2a", 0, 0, 0], ["Ba", "4i", 0.1543, 0, 0.7051], ["Mg", "2d", 0, 0.5, 0.5], ["Mg", "4i", 0.0457, 0, 0.3458], ["Mg", "4i", 0.2144, 0, 0.3927], ["Mg", "4i", 0.322, 0, 0.025], ["Mg", "4i", 0.3734, 0, 0.7855], ["Si", "4i", 0.1969, 0, 0.1337], ["Si", "4i", 0.355, 0, 0.5367], ["Si", "4i", 0.4735, 0, 0.2211]], "relaxed_in": "r²SCAN", "starting_structure": "a calculated one from the Alexandria database"}, "ground_state": {"method": "r²SCAN", "program": "our DFT code", "energy_above_hull_meV_per_atom": 50, "magnetic_order": "none"}, "run_times": {"this_property": ["Our DFT code, r²SCAN single point with Bader charges (18 atoms, 240 k-points): 21 s on 16 vCPUs (AMD EPYC)."]}}